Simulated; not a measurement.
{"formula": "FeCo3", "space_group": "I4/mmm", "property": "magnetocrystalline anisotropy and orbital moments", "method": {"name": "r²SCAN with spin–orbit coupling, in the projected form, by second variation, summed by tetrahedra, without the spins' canting", "program": "dft", "known_error": "On 20 ferromagnetic metals in our tests, given their measured structures and orders, it had the measured easy direction for 16 and the anisotropy constant within a factor of two for 10, but another order can reverse its sign. r²SCAN has no unique form for spins that can tilt. On 60 random magnets with small cells, in the DFT code but with smearing, older PAW data and coarser k-meshes, the spin–orbit part in its multicollinear form, which we trust less, differed from the projected form's by a median of 21%, and had the other sign for 6."}, "notes": ["The anisotropy is for 0 K, and includes the dipolar energy. We haven't tested the orbital moments against measurements.", "An element's sites are numbered as they come in the structure.", "The remaining notes are on the crystal's structure and ground state.", "r²SCAN puts the magnetic metals Cr, Fe and Co too low in energy beside many of their compounds, so one that has been made can seem unstable, most of all where that element is among its competing phases.", "r²SCAN can give a metal moments that are too large, or that the real one lacks, and can choose the wrong order."], "structure": {"cell": {"a": 3.529, "c": 14.196}, "sites": [["Fe", "4e", 0, 0, 0.1234], ["Co", "4c", 0, 0.5, 0], ["Co", "4d", 0, 0.5, 0.25], ["Co", "4e", 0, 0, 0.3734]], "relaxed_in": "r²SCAN", "starting_structure": "a calculated one from the Alexandria database"}, "values": {"anisotropy_constant_MJ_per_m3": -0.23, "anisotropy_energy_meV_per_magnetic_atom": -0.016, "easy_plane_at_right_angles_to": "c", "direction_is_clear_of_the_k_point_error": true, "field_that_turns_it_out_of_the_plane_T": 0.27, "spin_magnetisation_T": 2.15, "orbital_moments_μB": {"spins along c": {"Fe": 0.056, "Co1": 0.081, "Co2": 0.077, "Co3": 0.075}, "spins along a": {"Fe": 0.055, "Co1": 0.08, "Co2": 0.077, "Co3": 0.08}}}, "ground_state": {"method": "r²SCAN", "program": "dft", "energy_above_hull_meV_per_atom": 101, "magnetic_order": "ferromagnetic"}, "notes_on_the_results": {"notes": ["Spin–orbit coupling is added to the collinear state by second variation. In r²SCAN the spin moments within atomic spheres are Fe 2.91, Co1 1.90, Co2 1.90, Co3 1.91 μB. The magnetic atoms are taken to be those of Fe, Co1, Co2 and Co3.", "The spins lie in the plane at right angles to c. Along c they cost 0.0161 meV per magnetic atom more, so K = −0.233 MJ/m³, to within about 0.018 from the k-points and how they are summed.", "In meV per magnetic atom, the energy along a less that along c is made of −0.0158 from spin–orbit coupling in second variation with smearing, −0.0002 from removing the smearing and −0.0001 from the dipolar fields between the atoms (without a sample's shape). Half the change in each element's spin–orbit energy is Fe +0.0004, Co −0.0164. That splits what two elements cause together equally between them, and would add up to the first part if second order were exact.", "Orbital moments are means over a site's atoms, projected on orthogonalised (Löwdin) atomic orbitals, in second variation, and positive where parallel to the atom's spin.", "As a magnet it has no easy axis, and so no magnetic hardness.", "The dipolar part is summed over the spin density of the run without spin–orbit coupling. It leaves out each atom's field on itself, taking an atom to be all the points that lie nearest to it.", "In its projected form, r²SCAN sees the spin density only along the direction that is being tested, so a tilt of the spins away from that direction has no exchange field. Symmetry lets the spins cant when they lie along some of these directions. The projected form leaves out the energy of that canting, which can exceed the whole anisotropy, and reverse its sign.", "The finest k-mesh has 4,096 points. The directions' energies are summed on it by tetrahedra, which have no smearing but converge more slowly with the k-mesh. The density, the spin and orbital moments and the elements' shares have a Gaussian smearing of 0.1 eV. The PAW data and the cutoff, of 561 eV, are the defaults of the DFT code."]}, "run_times": {"this_property": ["r²SCAN single point (8 atoms, 512 k-points, spin-polarised): 25 s on 4 vCPUs (Intel Xeon).", "NumPy and SciPy, dipolar sum over the spin density: 4 s on 4 vCPUs (Intel Xeon).", "r²SCAN single point with force-theorem magnetic anisotropy, continued from the converged state, 2 runs (8 atoms, 512 k-points, spin-polarised): 62 s and 3.7 min (4,096-point k-mesh for the non-self-consistent bands) on 4 vCPUs (Intel Xeon).", "Together these used 21 vCPU-minutes."]}}